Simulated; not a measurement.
{"material": "amorphous La₅₅Al₄₀Ta₅ oxide", "nominal_atomic_percent": {"Al": 15.69, "La": 21.57, "O": 60.78, "Ta": 1.96}, "how_its_cells_were_made": "The learned potential PET-MAD-S 1.6 cooled 6 melts of about 102 atoms (starting temperature 3500 to 4300 K) at 77 to 94 K/ps, with its pressure corrected to DFT's, to 45% of their starting temperature, and then to 300 K in a few ps. VASP, in r²SCAN+rVV10 without spin, then relaxed each glass's atoms and volume at 0 K. Springs kept the hot anions from pairing. So fast a quench leaves more disorder than a real glass has, and the composition may really crystallise or unmix.", "cells": 6, "density": {"method": "The volume that VASP's r²SCAN+rVV10 gave after the learned potential's quench.", "known_error": "It was 4% from the measured density (root mean square) in 45 oxide glasses and dense films.", "g_per_cm3": 5.37}, "thermal_conductivity": {"method": "Calculated by the harmonic theory of Allen and Feldman, in r²SCAN+rVV10 without spin, by our plane-wave PAW DFT code. That relaxed each cell's atoms again at its volume, to 0.003 eV/Å, and found its force constants by perturbation theory, at 500 eV and Γ. They were interpolated to 4×4×4 wavevectors, with the long-ranged forces of the Born charges. A mode's diffusivity sums its couplings to the others by the heat flux, and we gave that sum's delta function a Gaussian's standard deviation of 0.99 to 1 meV, which is four spacings of the lower half of the modes. The modes have Bose–Einstein statistics, and the structure is frozen at every temperature. Anharmonicity, the long free paths of sound waves, any electrons' heat and a film's interfaces are left out.", "known_error": "It usually reads low, and it failed its check on films. For about 55 bulk oxide glasses at room temperature, it gave a median 0.8 of the measured value, and 0.65 to 1.1 for eight in ten. About a quarter of those were measured as diffusivities, which we multiplied by our own heat capacities. For 19 oxide and nitride films the median was 0.8 too, but that range was 0.5 to 1.6, and it predicted the changes between one laboratory's films no better than assuming none. In–Zn and In–Ga–Zn oxides read 0.45 to 0.75, and no oxide of Hf or Zr could be checked. Other temperatures are nearly unchecked, and the cold values can be much lower still, as Si₃N₄'s was at 100 K.", "numerical_tests": "In tests on three to fourteen oxide cells each, other k-points, a higher cutoff or HSE06 moved the value at 300 K by under 2%. Twice the atoms moved Al₂O₃'s by 2%, and SiO₂'s by −1 ± 8%. VASP's force constants, with our own sum, agreed within 3% in two cells.", "cautions": ["Some of these results are doubtful; see the notes after them."], "at_300_k_w_per_m_k": 0.76, "its_standard_error_over_the_cells": 0.01, "by_cell_at_300_k_w_per_m_k": {"1": 0.763, "2": 0.749, "3": 0.791, "4": 0.795, "5": 0.747, "6": 0.715}, "thermal_diffusivity_at_300_k_mm2_per_s": 0.354, "by_temperature_w_per_m_k": {"100 K": 0.4, "150 K": 0.544, "200 K": 0.644, "250 K": 0.712, "300 K": 0.76, "400 K": 0.819, "500 K": 0.851, "600 K": 0.871}, "notes_on_the_results": {"cautions": ["In cell 4, some interpolated modes away from Γ are imaginary, and are left out.", "In cell 4, halving or doubling the Gaussian changes the value at 100 K by 11%."]}}, "minimum_thermal_conductivity": {"method": "Cahill and Pohl's formula, for comparison, with the speeds of sound from Voigt's averages of VASP's r²SCAN+rVV10 elastic constants. For those a learned potential proposed how the ions follow a strain.", "known_error": "For about 75 oxides and nitrides, the value at 300 K was a median 1.0 times the measured one, and 0.7 to 1.6 for eight in ten. Such cells' Young's moduli average about a fifth under the measured ones, so the speeds are probably a tenth low.", "longitudinal_and_transverse_speeds_km_per_s": [4.95, 2.51], "at_300_k_w_per_m_k": 0.84, "at_high_temperature_w_per_m_k": 0.93}, "thermodynamics": {"method": "Our harmonic sums over the same r²SCAN+rVV10 modes of our DFT code, at constant volume.", "known_error": "They weren't checked against measurements. They leave out anharmonicity, expansion, the glass transition and the configurational entropy.", "heat_capacity_j_per_g_k": {"100 K": 0.181, "150 K": 0.261, "200 K": 0.322, "250 K": 0.367, "300 K": 0.4, "400 K": 0.443, "500 K": 0.469, "600 K": 0.484}, "vibrational_entropy_at_300_k_j_per_k_and_mole_of_atoms": 21.4, "zero_point_energy_mev_per_atom": 66.9}, "vibrations": {"method": "Our sums over the same harmonic r²SCAN+rVV10 modes and Allen–Feldman diffusivities of our DFT code, with the cells pooled. A participation ratio is 1 where all atoms share a mode's energy equally.", "known_error": "They weren't checked against measurements. In four cells of various glasses, VASP's wavenumbers agreed within about 5 cm⁻¹ (root mean square). So small a cell describes the lowest band poorly, and overstates a localised mode's participation ratio.", "columns": ["per cent of the modes", "their mean diffusivity in mm²/s", "per cent of the conductivity at 300 K", "their mean participation ratio at Γ", "per cent of the infrared intensity at Γ, by the Born charges of every cell"], "by_wavenumber_per_cm": {"0 to 50": [2.4, 0.802, 7.3, 0.17, 0.3], "50 to 100": [9.4, 0.481, 16.5, 0.22, 1.6], "100 to 150": [10.2, 0.387, 14.2, 0.29, 4.0], "150 to 200": [9.6, 0.334, 11.2, 0.39, 7.7], "200 to 250": [8.3, 0.292, 8.1, 0.42, 9.0], "250 to 300": [8.2, 0.322, 8.5, 0.4, 9.7], "300 to 350": [8.1, 0.352, 8.6, 0.38, 9.8], "350 to 400": [7.4, 0.376, 7.9, 0.39, 8.6], "400 to 450": [6.1, 0.368, 5.9, 0.39, 6.5], "450 to 500": [4.8, 0.352, 4.2, 0.37, 4.6], "500 to 550": [3.7, 0.267, 2.2, 0.27, 3.4], "550 to 600": [3.1, 0.206, 1.3, 0.21, 3.6], "600 to 650": [2.8, 0.153, 0.8, 0.17, 4.0], "650 to 700": [3.1, 0.138, 0.7, 0.15, 5.1], "700 to 750": [3.8, 0.148, 0.8, 0.14, 6.9], "750 to 800": [3.5, 0.178, 0.8, 0.14, 6.9], "800 to 850": [3.0, 0.178, 0.6, 0.11, 4.5], "850 to 900": [1.6, 0.105, 0.2, 0.07, 1.8], "900 to 950": [0.8, 0.064, 0.0, 0.03, 1.5], "950 to 1000": [0.2, 0.114, 0.0, 0.03, 0.5]}}, "dielectric_response": {"method": "Perturbation theory in r²SCAN+rVV10 by our DFT code, on a shifted 2×2×2 mesh, with the ions' part from the harmonic modes at Γ. One soft mode can dominate that part in a cell, so these are medians over every cell.", "known_error": "These weren't themselves checked against measurements. In 356 oxide cells both constants were a median 2% above those of a method in VASP, whose static constant erred by about 25% against measured oxides. That one was 1.6 to 1.8 times too high for five of nine films with much La or Zr, and only 0.4 to 0.6 of the four highest measured constants, those of Nb₂O₅, SrTa₂O₆, LaLuO₃ and a bismuth borate.", "electronic_dielectric_constant": 3.7, "static_dielectric_constant": 19.8, "mean_born_charges_e": {"Al": 2.67, "La": 4.01, "O": -2.29, "Ta": 5.56}}, "run_times": ["r²SCAN+rVV10 relaxation, perturbation theory with a field and Allen–Feldman sums in our DFT code, 6 runs (102 atoms): 488 to 767 s each on 16 vCPUs (AMD EPYC)."]}